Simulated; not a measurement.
{"formula": "NaGaTeSe", "space_group": "Cc", "property": "refractive index and optical absorption", "method": {"name": "r²SCAN+rVV10 by independent particles, moved to HSE06's gap, without excitons, local fields, phonons or spin–orbit coupling", "program": "dft", "known_error": "In our tests on 54 crystals with direct gaps over 1.2 eV, it missed the refractive index measured below the gap by 3% on average, while Abbe numbers were about a quarter too high, and absorption near the edge was often only half the measured."}, "notes": ["If p, d or f levels of Te form a band edge, spin–orbit coupling mixes them, which can shrink the spread between polarisations.", "The onsets share the error of HSE06's gap. In our tests on 150 semiconductors to which it gave 1 to 4 eV, HSE06 missed the measured gap by 0.3 eV on average, and was up to about 1 eV too narrow in ionic ones.", "The remaining notes are on the crystal's structure and ground state.", "The gap in r²SCAN+rVV10 is typically 20 to 30% too narrow, by our tests.", "With spin–orbit coupling a gap in r²SCAN+rVV10 is usually too narrow, so it needn't be nearer the real one than the gap without."], "caution": "Some of these results are doubtful; see the notes after them.", "values": {"refractive_index_at_long_wavelengths": 2.45, "electronic_permittivity": 6.01, "refractive_index_at_589_nm": 2.67, "refractive_index_at_589_nm_by_polarisation": {"at 10° from c": 2.55, "nearly perpendicular to the bc plane": 2.71, "along b": 2.73}, "birefringence_at_long_wavelengths": 0.168, "birefringence_at_589_nm": 0.188, "abbe_number": null, "onset_of_direct_absorption_at_1_per_μm_eV": 2.75, "onset_above_band_gap_eV": 0.16, "onset_of_direct_absorption_at_10_per_μm_eV": 3.38, "direct_absorption_at_589_nm_per_μm": 0, "efficiency_of_an_ideal_solar_cell_0.5_μm_thick_by_direct_absorption_percent": 7.9}, "structure": {"cell": {"a": 9.35, "b": 10.213, "c": 6.483, "beta": 132.14}, "sites": [["Na", "4a", 0, 0.1348, 0], ["Ga", "4a", -0.006, 0.3849, 0.4156], ["Te", "4a", 0.1307, 0.1542, 0.6523], ["Se", "4a", 0.0866, 0.4079, 0.1504]], "relaxed_in": "r²SCAN+rVV10", "starting_structure": "a calculated one from the Open Quantum Materials Database"}, "ground_state": {"method": "r²SCAN+rVV10", "program": "dft", "energy_above_hull_meV_per_atom": 16, "magnetic_order": "none"}, "notes_on_the_results": {"notes": ["Every transition is moved up by 0.38 eV, which makes the least direct gap 2.59 eV, as in HSE06. That is also its band gap.", "The transition across r²SCAN+rVV10's least direct gap, at Γ, is allowed: its Kane energy 2|p|²/m is 2.88 eV, as a mean over polarisations.", "Some polarisation reaches 1 per μm at 2.61 eV, and at 3.17 eV all of them do, a spread of 0.56 eV. The first polarisation lies perpendicular to the ab plane and the last along b, 90° apart.", "Up to 10 eV, the mean ε₂, smoothed by 0.1 eV, has peaks of 9.8 at 3.7 eV and 9.3 at 6.1 eV.", "The mean index rises by 0.2176 from 656 to 486 nm, for an Abbe number of 7.7, which doesn't count, since the crystal absorbs at or near those wavelengths.", "Sunlight (AM1.5G) offers 5.2 mA/cm² above the band gap of 2.59 eV, of which a film 500 nm thick on a mirror, with no reflection at its front, absorbs 3.8. With only the radiative loss of a perfect absorber with that gap, a film's efficiency would be 7.9%.", "Spin–orbit coupling, which is left out, narrows the least direct gap by 0.13 eV, and may move the onsets by as much.", "The remaining notes are on the crystal's structure and ground state.", "The crystal's relaxation moved far from the starting structure."]}, "run_times": {"this_property": ["HSE06 single point with band energies (8 atoms, 48 k-points, bands at 3 k-points): 13 s on 16 vCPUs (AMD EPYC).", "r²SCAN+rVV10 single point with independent-particle optics (8 atoms, 75 k-points, 96 bands, k·p interpolation between the k-points): 2.4 min on 4 vCPUs (Intel Xeon).", "r²SCAN+rVV10 single point with independent-particle optics (8 atoms, 75 k-points, 1 k-point for the optics, 16 empty bands): 29 s on 4 vCPUs (Intel Xeon).", "Together these used 15 vCPU-minutes."]}}